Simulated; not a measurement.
{"formula": "Th3Bi4", "space_group": "I-43d", "property": "infrared spectrum", "method": {"name": "r²SCAN+rVV10, from the harmonic vibrations at Γ and the Born charges, with the response to a field in r²SCAN", "program": "dft", "known_error": "In our tests of r²SCAN on 200 measured infrared and Raman lines of 41 crystals, half of the frequencies were within 1.6% and nine in ten within 7%, soft ones worst, but no intensity was compared with a measurement."}, "notes": ["By symmetry, the optical modes are A1 + 3E, seen in Raman spectra alone; 5T2, seen in both Raman and infrared spectra; and 2A2 + 5T1, seen in neither.", "Only a few kinds of bond are examined in naming a mode's motion, so it may also stretch others.", "The lines are at their harmonic, transverse frequencies. Stability away from Γ wasn't calculated. Intensities are areas, averaged over directions and for a mole of the formula as it's written. A relative one has the largest as 100, and is null where symmetry forbids the line. Only the main shares of the kinetic energy are given.", "The remaining notes are on the crystal's structure and ground state.", "Without spin–orbit coupling, the gap in r²SCAN+rVV10 of a compound of Pb, Bi or Po can be far wider than the real one, as it is in PbTe and Bi₂Te₃.", "With spin–orbit coupling a gap in r²SCAN+rVV10 is usually too narrow, so it needn't be nearer the real one than the gap without."], "caution": "Some of these results are doubtful; see the notes after them.", "structure": {"cell": {"a": 9.616}, "sites": [["Th", "12a", 0.375, 0, 0.25], ["Bi", "16c", 0.0791, 0.0791, 0.0791]], "relaxed_in": "r²SCAN+rVV10", "starting_structure": "a calculated one from the Materials Project"}, "values": {"infrared_active_lines": 5, "strongest_line_cm-1": null}, "ground_state": {"method": "r²SCAN+rVV10", "program": "dft", "energy_above_hull_meV_per_atom": 0, "magnetic_order": "none"}, "notes_on_the_results": {"notes": ["In r²SCAN+rVV10 the gap is only 0.29 eV, under the 0.3 eV that we ask of an infrared spectrum. So the spectrum's numbers are only as calculated, and none but the number of lines counts as a value.", "The Born charges, as means over directions and each element's atoms, are 4.75 for Th and −3.57 for Bi. A flat surface's strongest phonon polariton, at which the permittivity is −1, lies at 130 cm⁻¹.", "Spin–orbit coupling closes the gap in r²SCAN+rVV10, so these values, which leave it out, may be far off.", "The remaining notes are on the crystal's structure and ground state.", "Spin–orbit coupling takes the ground state's density of states at the Fermi level from 0.00 to 0.03 per eV per atom."]}, "run_times": {"this_property": ["r²SCAN+rVV10 finite-difference Γ-point phonons with their ground state (14 atoms, 5×5×5 k-mesh): 1.7 min on 16 vCPUs (AMD EPYC).", "r²SCAN DFPT permittivity and Born charges with their ground state (14 atoms, 5×5×5 k-mesh, further k-points of its own for the field's response): 58 s on 16 vCPUs (AMD EPYC).", "Together these used 43 vCPU-minutes."]}}